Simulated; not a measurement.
{"formula": "Cu2GeS3", "space_group": "Cc", "property": "the elastic constants, and the bulk, shear and Young's moduli", "method": {"name": "small strains, starting from the crystal as relaxed in OFR2", "program": "VASP 6.6.1", "run_in": "OFR2", "as_run": ["VASP strained the relaxed crystal, in OFR2."], "in_general": "The cell is strained slightly along each independent direction, its atoms are relaxed, and the elastic constants are read from the stresses, in the ground state's own method and magnetic order. The moduli are Hill's means for a dense polycrystal at 0 K. They say how a perfect crystal gives at first, and nothing of when it yields or breaks. Our DFT code, VASP or ABINIT gives the forces and stresses, and our own scripts fit the constants to them. Outside our DFT code they also relax the atoms, and they correct VASP's stress for its cutoff."}, "notes": ["VASP strained the relaxed crystal, in OFR2."], "values": {"bulk_modulus_in_GPa": 82, "shear_modulus_in_GPa": 35, "Young's_modulus_in_GPa": 91}, "structure": {"cell": {"a": 6.394, "b": 11.159, "c": 6.423, "beta": 109.04}, "sites": [["Cu", "4a", 0, 0.0843, 0], ["Cu", "4a", 0.0063, 0.2532, 0.5003], ["Ge", "4a", 0.0215, 0.4122, 0.0196], ["S", "4a", 0.3794, 0.0827, 0.1327], ["S", "4a", 0.3819, 0.2486, 0.6282], ["S", "4a", 0.3878, 0.4149, 0.1256]], "relaxed_in": "OFR2", "starting_structure": "a calculated one from the Materials Project"}, "notes_on_the_results": {"notes": ["Elastic constants in GPa (atoms relaxed under strains of about 1%, x along a and y in the plane of a and b): C₁₁ = 141, C₁₂ = 57.4, C₁₃ = 49.3, C₂₂ = 143, C₂₃ = 50.1, C₃₃ = 138, C₄₄ = 28.6, C₅₅ = 29.6, C₆₆ = 40.2, C₁₅ = 13.7, C₂₅ = −11.6, C₃₅ = 1.9, C₄₆ = −11.4.", "A polycrystal, by Hill's mean: bulk modulus 81.6 GPa, shear modulus 34.8 GPa, Young's modulus 91.4 GPa, Poisson's ratio 0.31."]}, "run_times": {"this_calculation": ["The learned potential PET-OMat, finite-difference Hessian to precondition DFT's relaxation, 8 runs (12 atoms): 11 to 12 s each on 4 vCPUs (AMD EPYC), summing to 91 s.", "VASP, OFR2 relaxation in a fixed cell for the elastic constants, 8 runs (12 atoms, 9×9×9 k-mesh, 3 steps): 8.5 to 64 min each on 32 vCPUs, summing to 3.7 h.", "Together these used 117 vCPU-hours."]}}